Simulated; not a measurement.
{"formula": "BiSiTe3", "space_group": "R-3", "property": "band gap", "method": {"name": "HSE06, without phonons or spin–orbit coupling, but for the values that name the coupling", "program": "dft", "known_error": "In our tests on 56 compounds of Tl, Pb or Bi, HSE06 without spin–orbit coupling missed the measured gap by 0.5 eV on average, and was usually too wide."}, "notes": ["The change that spin–orbit coupling makes to the gap is from HSE06 made self-consistent with it.", "The gap with the coupling is the one to compare with measurement.", "In our tests on 16 gaps under 4 eV, HSE06 with the coupling was 0.2 eV narrower than measured on average, and it can be 1 eV narrower in an ionic crystal.", "Coordinates of k are in the reciprocal axes of the conventional cell.", "The remaining notes are on the crystal's structure and ground state.", "The ground state's two gaps alone don't show whether spin–orbit coupling has inverted the bands."], "caution": "Some of these results are doubtful; see the notes after them.", "structure": {"cell": {"a": 7.302, "c": 21.841}, "sites": [["Bi", "6c", 0, 0, 0.1671], ["Si", "6c", 0, 0, 0.4471], ["Te", "18f", 0.002, 0.3272, 0.591]], "relaxed_in": "r²SCAN+rVV10", "starting_structure": "a calculated one from the Open Quantum Materials Database"}, "values": {"band_gap_eV": 1.24, "gap_type": "direct", "valence_top_at": "zone-boundary point k = (0, 0, 1.5)", "conduction_bottom_at": "zone-boundary point k = (0, 0, 1.5)", "least_direct_gap_eV": 1.24, "band_gap_with_spin_orbit_eV": 0.4, "least_direct_gap_with_spin_orbit_eV": 0.4}, "measured": ["Measured: band gap 0.25 eV (infrared absorption edge)."], "ground_state": {"method": "r²SCAN+rVV10", "program": "dft", "energy_above_hull_meV_per_atom": 0, "band_gap_eV": 1.03, "band_gap_with_spin_orbit_eV": 0.29, "magnetic_order": "none"}, "notes_on_the_results": {"notes": ["In so narrow a gap the coupling may have inverted the bands, which this calculation doesn't check."]}, "run_times": {"this_property": ["HSE06 single point with band energies, 3 runs (10 atoms): from 64 s (32 k-points, bands at 2 k-points) to 1.8 min (4×4×4 k-mesh, bands at 2 k-points) on 16 vCPUs (AMD EPYC), summing to 4.0 min.", "HSE06+SOC single point (10 atoms, 32 k-points): 6.8 min on 16 vCPUs (AMD EPYC).", "HSE06+SOC single point with band energies, 2 runs (10 atoms, 32 k-points, bands at 3 k-points): 5.2 to 5.4 min each on 32 vCPUs (AMD EPYC).", "Together these used 8.6 vCPU-hours."]}}